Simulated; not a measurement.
{"material": "amorphous Ge₃₇Te₃₆Se₂₇", "family": "selector and phase-change alloys", "design": {"base": "Se", "second": "Te", "second_percent": 36, "third": "Ge", "third_percent": 37, "fourth": null, "fourth_percent": 0}, "nominal_atomic_percent": {"Ge": 37.0, "Se": 27.0, "Te": 36.0}, "method": "One cell of this glass, which learned potentials quenched from the melt and DFT then relaxed. One cell's values scatter about the glass's. The melts were cooled under a load, which was chosen to bring six trial glasses near their measured densities. So fast a quench leaves more disorder than a real glass has, and the composition may really crystallise or unmix. VASP then calculated the cells in r²SCAN+rVV10 at one k-point, without spin. A cell counts as relaxed if no force is over 0.15 eV/Å. A learned potential proposes how the ions follow a strain or a field, and directions in which it slides are pinned. That can leave one cell's modulus a fifth too high. The moduli are Voigt's averages, an upper bound. Neighbours are counted within 0.4 Å of the sum of their covalent radii but not across four-membered rings, and their means are over the atoms. The mean bond length averages each kind of bond's median. The formation energy is from the elements' crystals and molecules, whose runs had their own cutoff and k-meshes, with no correction. The electrons' responses are plain r²SCAN's. The spectrum is of independent electrons on a finer mesh, with the empty bands raised by HSE06's shift. Tauc's line is fitted where α is 100,000 to 400,000 per cm. The index is at 1550 nm, from that spectrum alone. The index leaves out the defects' absorption, below the Tauc gap or under 0.25 eV in r²SCAN. A nearly gapless cell's index can be a fifth from the others'.", "check_against_measurements": {"summary": "Against measurements on chalcogenide films and glasses, this method's mean error, and its root-mean-square error in a change, were: density 3% low and 4% (32 cases, and 1 with no value); Young's modulus 14% low and 20% (32 cases); index 7% high and 11% (18 cases); dielectric constant κ 4% high and 24% (8 cases, and 2 with no value); Tauc gap 22% low and 29% (27 cases). Over amorphous materials of all sorts, they were 1% high and 2% for 50 bond lengths, and 1% high and 13% for 53 coordination numbers. Between like materials the Tauc gap did no better than predicting no change. There were too few cases to judge dielectric constant κ. No formation energy or thermal conductivity was compared.", "properties": {"density": {"bar": "met", "least_change_taken_as_resolved": "10%"}, "Young's modulus": {"bar": "missed, with an error in a change of 20%, against a bar of 13% and 44% for predicting no change", "least_change_taken_as_resolved": "22%"}, "refractive index": {"bar": "missed, with an error in a change of 11%, against a bar of 3.5% and 22% for predicting no change", "least_change_taken_as_resolved": "13%"}, "mean bond length": {"bar": "missed, with an error in a change of 2.7% among films, against a bar of 2% and 22% for predicting no change", "least_change_taken_as_resolved": "4%"}, "mean coordination number": {"bar": "missed, with an error in a change of 13% (15% among films), against a bar of 10% and 69% for predicting no change", "least_change_taken_as_resolved": "17%"}}, "failed": {"Tauc gap, between like materials": "an error in a change of 29%, against a bar of 9% and 24% for predicting no change"}}, "atoms_in_the_cell": {"Ge": 37, "Se": 27, "Te": 36}, "density_g_per_cm3": 4.992, "youngs_modulus_gpa": 24.116, "mean_coordination": 2.78, "mean_bond_length_angstrom": 2.559, "formation_energy_ev_per_atom": -0.056, "static_dielectric_constant": 19.098, "refractive_index": 3.651, "tauc_gap_ev": 0.766, "bulk_modulus_gpa": 18.794, "shear_modulus_gpa": 9.375, "electronic_dielectric_constant": 11.519, "hse06_gap_between_levels_at_gamma_ev": 1.052, "failures": [], "structure_from_the_learned_potential": {"cubic_cell_side_angstrom": 14.546, "positions_angstrom": {"Ge": [[9.033, 7.513, 0.637], [11.248, 12.676, 10.781], [13.941, 4.023, 2.54], [10.42, 8.211, 11.599], [6.748, 3.838, 1.679], [10.699, 6.662, 9.561], [8.47, 10.218, 2.269], [14.239, 12.383, 5.12], [4.717, 3.372, 13.379], [2.596, 6.965, 13.196], [8.172, 5.249, 7.329], [14.122, 2.745, 10.377], [5.723, 7.859, 7.085], [3.909, 6.381, 9.969], [13.888, 9.745, 7.676], [5.283, 11.879, 11.552], [12.689, 1.299, 12.968], [1.948, 10.47, 2.917], [8.666, 12.285, 5.246], [9.217, 12.935, 9.243], [13.792, 1.377, 6.902], [8.273, 12.6, 1.464], [11.176, 3.678, 8.236], [10.272, 3.902, 0.196], [13.708, 9.176, 10.848], [4.19, 2.465, 9.92], [2.925, 4.634, 1.584], [1.3, 1.612, 4.027], [1.564, 10.785, 13.52], [5.922, 11.833, 7.751], [8.129, 1.367, 6.321], [5.39, 2.854, 4.746], [10.127, 12.889, 14.215], [4.871, 11.648, 0.473], [5.661, 0.394, 9.889], [13.713, 8.924, 5.334], [12.921, 0.768, 0.809]], "Se": [[6.617, 13.242, 5.966], [1.892, 5.933, 11.148], [7.024, 8.493, 1.495], [6.131, 14.129, 12.037], [12.616, 3.511, 12.222], [4.998, 8.382, 10.563], [8.356, 10.025, 4.635], [12.784, 10.771, 4.144], [6.039, 13.438, 1.582], [9.617, 7.384, 7.53], [0.662, 4.188, 0.353], [1.775, 12.61, 3.951], [12.01, 9.789, 9.216], [3.031, 12.668, 13.851], [7.439, 2.509, 3.623], [4.158, 10.039, 2.15], [12.221, 13.008, 0.866], [8.843, 6.875, 12.907], [7.418, 11.323, 9.555], [0.218, 11.958, 7.403], [4.317, 13.373, 8.666], [4.668, 10.015, 6.83], [6.452, 10.797, 13.5], [13.93, 3.569, 6.247], [3.204, 9.227, 12.803], [6.167, 2.721, 6.973], [3.048, 2.392, 12.008]], "Te": [[9.442, 4.333, 10.038], [12.077, 1.329, 8.949], [10.293, 0.266, 12.338], [7.181, 7.784, 9.245], [7.141, 3.186, 12.433], [9.901, 10.968, 12.4], [11.519, 2.494, 2.205], [1.45, 0.381, 7.857], [3.889, 0.815, 4.208], [10.746, 9.349, 1.33], [14.404, 11.548, 11.695], [8.179, 0.87, 9.076], [12.949, 5.521, 8.599], [4.6, 5.312, 4.133], [12.901, 0.037, 4.84], [12.809, 6.489, 2.37], [0.908, 8.31, 9.128], [9.981, 3.632, 5.947], [3.561, 6.356, 7.383], [0.103, 0.342, 11.678], [4.911, 5.98, 13.797], [7.091, 6.815, 5.121], [2.549, 2.945, 7.942], [8.22, 2.029, 0.258], [10.478, 12.386, 7.06], [9.514, 13.827, 3.381], [1.665, 8.544, 4.66], [4.286, 2.213, 1.113], [0.867, 6.876, 0.606], [12.263, 6.793, 5.052], [0.147, 10.165, 1.054], [9.21, 5.439, 2.199], [12.742, 7.585, 12.642], [5.773, 4.514, 9.989], [1.821, 4.327, 4.087], [0.925, 0.994, 1.286]]}}, "structure_relaxed_by_dft": {"cubic_cell_side_angstrom": 14.63, "positions_angstrom": {"Ge": [[9.185, 7.542, 0.639], [11.276, 12.754, 10.903], [13.871, 3.667, 3.22], [10.498, 8.329, 11.623], [6.817, 3.943, 1.678], [10.732, 6.644, 9.69], [8.676, 10.325, 2.282], [14.428, 12.475, 5.13], [4.758, 3.133, 13.385], [2.385, 6.989, 13.349], [8.193, 5.296, 7.41], [14.231, 2.92, 10.356], [5.87, 7.978, 7.301], [4.005, 6.405, 10.136], [13.99, 9.918, 7.744], [4.851, 12.087, 11.999], [12.754, 1.352, 12.932], [1.945, 10.42, 3.031], [8.776, 12.433, 5.275], [9.279, 13.012, 9.289], [13.891, 1.518, 6.6], [8.295, 12.697, 1.466], [11.323, 3.883, 8.075], [10.371, 3.88, 0.219], [13.86, 9.31, 10.916], [4.135, 2.458, 9.881], [2.81, 4.003, 1.263], [1.25, 1.684, 3.737], [1.58, 10.77, 13.728], [6.022, 11.937, 7.808], [8.226, 1.333, 6.407], [5.522, 2.999, 4.804], [10.11, 13.033, 14.237], [4.88, 11.648, 0.725], [5.581, 0.355, 9.912], [13.728, 9.001, 5.437], [12.977, 0.774, 0.697]], "Se": [[6.686, 13.346, 5.996], [1.904, 5.993, 11.203], [7.215, 8.588, 1.488], [6.009, 14.269, 12.128], [12.665, 3.581, 12.185], [5.243, 8.198, 10.997], [8.576, 10.168, 4.673], [12.951, 10.869, 4.168], [6.008, 13.312, 2.006], [9.666, 7.422, 7.625], [0.701, 4.198, 0.127], [1.97, 12.549, 4.108], [12.138, 9.928, 9.305], [3.06, 12.689, 14.111], [7.484, 2.509, 3.582], [4.109, 9.887, 2.207], [12.243, 13.106, 0.744], [9.091, 6.828, 13.021], [7.571, 11.322, 9.473], [0.12, 12.19, 7.462], [4.301, 13.359, 8.71], [4.745, 10.083, 7.005], [6.415, 11.021, 13.696], [13.825, 3.749, 5.811], [3.171, 9.209, 12.934], [6.248, 2.694, 7.026], [2.987, 2.403, 11.984]], "Te": [[9.538, 4.259, 9.954], [12.27, 1.531, 8.731], [10.32, 0.322, 12.385], [7.365, 7.76, 9.472], [7.175, 3.359, 12.45], [9.905, 11.042, 12.536], [11.491, 2.329, 2.217], [1.538, 0.594, 7.459], [3.953, 1.02, 4.139], [10.942, 9.291, 1.398], [14.574, 11.634, 11.903], [8.112, 0.832, 9.169], [13.057, 5.724, 8.743], [4.857, 5.526, 4.267], [13.041, 14.627, 4.657], [12.834, 6.177, 2.672], [1.047, 8.572, 9.175], [9.96, 3.789, 5.857], [3.677, 6.489, 7.527], [0.023, 0.403, 11.514], [4.45, 5.664, 14.458], [7.181, 6.979, 5.222], [2.625, 3.142, 7.837], [8.229, 2.104, 0.22], [10.596, 12.719, 7.066], [9.507, 13.989, 3.385], [1.567, 8.452, 4.72], [4.399, 1.86, 1.052], [0.654, 6.766, 0.676], [12.023, 7.034, 5.171], [0.118, 10.274, 1.166], [9.226, 5.408, 2.177], [12.862, 7.664, 12.631], [5.8, 4.447, 10.002], [2.092, 4.445, 3.71], [0.926, 0.82, 1.1]]}}, "run_times": ["melt and quench on a learned NEP in LAMMPS, and an anneal on PET-MAD-S 1.6, 6 runs (100 atoms): 1,019 to 1,429 s each on 4 vCPUs (AMD EPYC).", "r²SCAN+rVV10 relaxation in VASP, 6 runs (100 atoms): 693 to 1,814 s each on 16 vCPUs (AMD EPYC, Intel Xeon).", "r²SCAN response to a field in VASP, 4 runs (100 atoms): 1,320 to 3,000 s each on 16 vCPUs (AMD EPYC, Intel Xeon).", "r²SCAN+rVV10 force constants in VASP, 4 runs (100 atoms): 506 to 718 s each on 16 vCPUs (AMD EPYC, Intel Xeon).", "r²SCAN+rVV10 elastic constants in VASP, 6 runs (100 atoms): 818 to 1,379 s each on 16 vCPUs (AMD EPYC, Intel Xeon).", "HSE06 levels in VASP, 4 runs (100 atoms): 234 to 315 s each on 16 vCPUs (AMD EPYC, Intel Xeon).", "r²SCAN optical spectrum in VASP, 4 runs (100 atoms): 400 to 673 s each on 16 vCPUs (AMD EPYC, Intel Xeon)."]}